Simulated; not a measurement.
{"material": "amorphous SiO₂/largely crystalline HfO₂ with an oxide layer of 75% Ho and 25% Ge", "family": "dipole layers between amorphous silica and largely crystalline hafnia", "design": {"dopant": "Ho", "codopant": "Ge", "share": 25}, "added_cations_1e14_per_cm2": {"Ge": 1.81, "Ho": 5.44}, "method": "Learned potentials made this structure. NEP89 quenched the two films, and PET-MAD relaxed them, and then, with every mass set to 25 u, melted the middle of the stack at 5000 K, held it at 3200 K for 4.5 ps, cooled it to 1400 K in 9 ps and then to 100 K, and relaxed it. r²SCAN in our DFT code at 500 eV (PAW, Γ point, dipole correction) then relaxed it for up to 12 steps, towards 0.12 eV/Å. Atoms tagged 0 stayed where the potentials put them, and those tagged 2 moved as one body. The undoped stacks' and crystalline oxides' values were calculated beforehand in our DFT code, with the same PAW files. A threshold shift is the vacuum step of a blank, which is the same stack with a layer of HfO₂, less this stack's. The learned potential is poor for open 4f shells, so it melted Y in place of Ho, and only the DFT relaxation tells the two apart. There Ho is trivalent, with its 4f electrons held in the core, so their levels are left out of the gap.", "check_against_measurements": "This method missed its check: for six elements, differences between mean shifts were 0.32 V off, where 0.25 was allowed and predicting no change gives 0.44. That supports a large change's direction, and not its size. The other quantities are unchecked. No measured shift was compared for Ge. No measured shift was compared for Ho.", "limits": "There is no silicon channel, gate metal or fixed charge, and the layer was put at the interface by hand. The potentials have no explicit long-range electrostatics. PET-MAD's energies favour large dipoles more than r²SCAN's do, so it probably exaggerates differences between layers. The slab's free faces can set its gap. The melt's height is fixed by an assumed volume for each oxide, which the added thickness mostly repeats.", "note": "This is one small glass. Its step scatters from glass to glass by 0.6 to 1.2 V, depending on the layer, so only the mean of many is a prediction. A state's shares are as our DFT code divides it among the atoms, and another division would give other shares.", "caution": "Some of these results are doubtful; see the notes after them.", "zero_of_the_shifts": "The blank only adds HfO₂ to HfO₂, which should shift nothing, yet its vacuum step lies 0.26 ± 0.05 V from that of the stack with no layer, for an unknown cause. So the zero of these shifts is unsure by about that much, and those from the blank were mostly more negative than the measured ones.", "threshold_shift_of_all_cells_V": {"mean": -0.332, "standard_error": 0.077, "cells": 127, "mean_from_the_stack_with_no_layer": -0.067}, "r2SCAN": {"vacuum_step_hafnia_less_silica_eV": 0.087, "slab_gap_eV": 3.842, "highest_filled_state_shares": {"O": 0.95, "Si": 0.0, "Hf": 0.05, "Ge": 0.0, "Ho": 0.0}, "lowest_empty_state_shares": {"O": 0.64, "Si": 0.12, "Hf": 0.1, "Ge": 0.06, "Ho": 0.09}, "threshold_shift_V": -1.671, "largest_force_left_eV_per_angstrom": 0.078, "dopants": {"Ge": {"effective_coordination_number": 3.93, "oxygen_bond_angstrom": 1.761, "share_of_its_oxygens_on_Si": 0.25, "share_of_its_oxygens_on_Hf": 0.38}, "Ho": {"effective_coordination_number": 5.8, "oxygen_bond_angstrom": 2.271, "share_of_its_oxygens_on_Si": 0.44, "share_of_its_oxygens_on_Hf": 0.48}}, "Si_O_Si_bridges": 42, "oxygens_on_one_Si": 12, "O_O_bonds": 0}, "structure_from_the_learned_potentials": {"cell_angstrom": [10.5, 10.5, 29.0], "elements": "O O Si O O O O Si O O O Si O O O Si O Si Si O O O O O O O Si O Si Si O O O Si O O Si O Si O Si O O O O Si O O Si O Si O O O O Si O O Si O O Si Si O O Si Si O Si Si O O O Hf O Hf O Hf Hf Hf Hf Hf O O O O O Hf O O O O O O O Hf O Hf O Hf O Hf O O Hf O Hf O Hf O O O Hf O O O O Hf O O O O O Hf O Hf Hf O O O Hf O Hf O O O O Hf O Hf O O O O O O Ge Ge O Ho O Ho O O Ho O Ho O Ho O O O O O Ho", "tags": "011101100111100111110100110110010101000001100110000011000111101100001101111222121222221211121211222122211122121111222122121211211211111122222121111111111111111111111", "positions_angstrom": [[8.967, 6.445, 8.392], [8.244, 0.007, 10.675], [3.269, 3.754, 11.682], [4.925, 6.76, 9.973], [9.405, 0.626, 8.278], [0.295, 4.897, 12.882], [9.288, 4.786, 10.529], [9.169, 3.607, 6.524], [5.308, 5.463, 5.565], [5.547, 3.364, 14.243], [8.918, 6.522, 12.433], [7.536, 7.286, 11.995], [3.941, 8.039, 11.978], [7.286, 8.563, 8.156], [1.901, 3.538, 7.805], [0.715, 0.261, 12.38], [6.701, 2.073, 10.402], [2.058, 4.371, 9.187], [9.562, 10.365, 9.739], [2.857, 9.441, 9.91], [4.008, 9.13, 7.645], [3.679, 4.643, 9.244], [6.119, 5.39, 7.997], [0.86, 5.498, 9.066], [5.599, 0.274, 11.537], [3.828, 5.278, 11.904], [3.455, 10.267, 8.641], [3.146, 2.807, 15.695], [2.544, 8.745, 11.327], [6.698, 5.622, 6.446], [3.082, 10.198, 5.483], [0.277, 0.25, 10.78], [2.336, 0.606, 7.817], [7.171, 0.888, 11.481], [7.866, 4.524, 6.098], [0.804, 1.664, 13.084], [9.377, 0.523, 6.652], [7.292, 7.122, 6.09], [1.704, 3.716, 6.203], [3.676, 7.601, 5.35], [1.979, 0.696, 6.222], [1.37, 7.709, 11.526], [2.247, 9.998, 12.411], [3.804, 6.419, 7.529], [4.608, 0.813, 9.163], [4.132, 2.618, 14.408], [7.523, 8.613, 12.904], [8.884, 2.026, 6.199], [8.414, 7.812, 9.067], [9.402, 3.874, 8.109], [4.685, 5.792, 8.72], [0.396, 0.261, 6.074], [1.948, 3.731, 10.705], [3.076, 3.196, 13.226], [2.661, 4.949, 5.64], [9.754, 5.168, 9.014], [0.123, 4.007, 5.841], [8.331, 4.06, 12.972], [7.318, 8.404, 14.521], [6.128, 6.5, 12.296], [7.623, 7.51, 10.43], [7.172, 8.71, 6.522], [9.382, 4.944, 12.133], [4.257, 2.644, 11.084], [8.358, 9.813, 6.153], [4.127, 9.036, 6.028], [3.829, 6.07, 5.947], [2.122, 2.226, 5.646], [4.679, 6.613, 11.564], [5.177, 1.493, 10.487], [5.762, 9.239, 5.856], [9.674, 8.786, 9.35], [10.479, 7.671, 15.698], [7.539, 2.877, 14.275], [7.219, 7.284, 19.814], [3.774, 9.667, 22.116], [0.272, 5.786, 23.596], [2.021, 1.83, 23.219], [3.786, 8.672, 18.208], [7.269, 4.423, 22.126], [5.491, 6.089, 19.569], [2.022, 7.082, 23.224], [9.012, 5.833, 21.644], [7.274, 8.23, 23.65], [9.01, 0.582, 21.632], [0.272, 8.228, 23.646], [3.68, 9.792, 19.922], [0.272, 4.42, 22.121], [5.572, 7.498, 17.808], [2.595, 7.622, 14.462], [7.487, 9.968, 19.994], [5.525, 8.552, 21.835], [5.642, 4.971, 17.864], [2.021, 5.832, 21.64], [2.324, 7.171, 17.412], [0.089, 8.711, 17.393], [7.269, 2.978, 23.648], [7.271, 9.669, 22.116], [9.018, 3.306, 21.832], [9.023, 6.268, 19.566], [9.021, 8.552, 21.832], [0.271, 9.668, 22.117], [7.266, 0.536, 23.59], [0.24, 9.935, 20.06], [7.225, 8.81, 18.4], [1.84, 9.515, 18.139], [9.017, 1.832, 23.218], [5.52, 3.306, 21.834], [2.036, 0.438, 19.508], [5.523, 5.834, 21.642], [4.511, 1.02, 14.611], [8.967, 9.902, 17.948], [0.034, 3.489, 18.306], [8.598, 2.333, 18.609], [3.773, 0.533, 23.589], [2.023, 3.303, 21.829], [0.272, 2.976, 23.641], [9.161, 0.613, 19.548], [5.519, 0.583, 21.63], [3.772, 8.227, 23.646], [3.27, 1.54, 18.189], [2.022, 8.553, 21.832], [7.161, 4.629, 19.893], [5.523, 7.082, 23.228], [0.529, 1.797, 19.194], [7.231, 3.644, 17.97], [5.52, 1.828, 23.219], [10.24, 9.801, 13.344], [5.772, 2.416, 17.256], [0.264, 0.535, 23.589], [4.558, 0.834, 16.835], [0.187, 4.739, 20.023], [1.963, 6.008, 19.475], [0.291, 10.304, 16.067], [3.874, 5.466, 15.91], [10.396, 3.598, 16.346], [7.268, 5.786, 23.606], [9.02, 7.083, 23.228], [3.768, 2.975, 23.648], [3.772, 4.419, 22.123], [2.019, 0.58, 21.636], [3.821, 4.65, 19.881], [3.772, 5.785, 23.598], [3.69, 7.154, 19.605], [7.521, 1.372, 12.939], [8.992, 4.898, 18.089], [9.56, 0.063, 14.903], [2.451, 6.467, 15.808], [1.146, 5.512, 15.126], [3.932, 9.36, 14.172], [7.53, 4.298, 15.968], [9.419, 5.763, 16.11], [3.666, 9.581, 16.285], [9.068, 1.742, 14.964], [3.771, 3.75, 17.725], [1.786, 4.559, 18.061], [0.599, 7.202, 13.508], [7.815, 6.926, 14.992], [1.019, 3.281, 14.521], [8.055, 9.647, 15.236], [8.704, 7.408, 17.724], [5.73, 8.291, 14.834], [5.625, 10.038, 17.876], [0.31, 7.201, 19.187], [5.904, 6.142, 15.964]]}, "structure_after_r2SCAN": {"cell_angstrom": [10.5, 10.5, 29.0], "elements": "O O Si O O O O Si O O O Si O O O Si O Si Si O O O O O O O Si O Si Si O O O Si O O Si O Si O Si O O O O Si O O Si O Si O O O O Si O O Si O O Si Si O O Si Si O Si Si O O O Hf O Hf O Hf Hf Hf Hf Hf O O O O O Hf O O O O O O O Hf O Hf O Hf O Hf O O Hf O Hf O Hf O O O Hf O O O O Hf O O O O O Hf O Hf Hf O O O Hf O Hf O O O O Hf O Hf O O O O O O Ge Ge O Ho O Ho O O Ho O Ho O Ho O O O O O Ho", "tags": "011101100111100111110100110110010101000001100110000011000111101100001101111222121222221211121211222122211122121111222122121211211211111122222121111111111111111111111", "positions_angstrom": [[8.967, 6.445, 8.392], [8.237, 0.02, 10.67], [3.28, 3.808, 11.618], [4.918, 6.786, 9.947], [9.405, 0.626, 8.278], [0.319, 4.988, 12.824], [9.281, 4.806, 10.52], [9.169, 3.607, 6.524], [5.308, 5.463, 5.565], [5.517, 3.49, 14.128], [8.917, 6.593, 12.405], [7.518, 7.331, 11.975], [3.931, 8.101, 11.935], [7.286, 8.563, 8.156], [1.901, 3.538, 7.805], [0.694, 0.348, 12.351], [6.72, 2.081, 10.329], [2.053, 4.376, 9.177], [9.554, 10.378, 9.742], [2.83, 9.463, 9.891], [4.008, 9.13, 7.645], [3.674, 4.65, 9.234], [6.119, 5.39, 7.997], [0.86, 5.498, 9.066], [5.601, 0.345, 11.538], [3.795, 5.345, 11.859], [3.455, 10.267, 8.641], [3.123, 2.948, 15.593], [2.522, 8.799, 11.319], [6.698, 5.622, 6.446], [3.082, 10.198, 5.483], [0.274, 0.317, 10.744], [2.336, 0.606, 7.817], [7.178, 0.937, 11.46], [7.866, 4.524, 6.098], [0.765, 1.753, 13.056], [9.377, 0.523, 6.652], [7.292, 7.122, 6.09], [1.704, 3.716, 6.203], [3.676, 7.601, 5.35], [1.979, 0.696, 6.222], [1.344, 7.773, 11.496], [2.223, 10.073, 12.377], [3.804, 6.419, 7.529], [4.608, 0.813, 9.163], [4.115, 2.737, 14.316], [7.488, 8.703, 12.809], [8.884, 2.026, 6.199], [8.414, 7.812, 9.067], [9.402, 3.874, 8.109], [4.685, 5.792, 8.72], [0.396, 0.261, 6.074], [1.942, 3.722, 10.673], [3.046, 3.255, 13.139], [2.661, 4.949, 5.64], [9.754, 5.168, 9.014], [0.123, 4.007, 5.841], [8.348, 4.143, 12.957], [7.276, 8.53, 14.429], [6.108, 6.546, 12.284], [7.596, 7.494, 10.402], [7.172, 8.71, 6.522], [9.392, 5.018, 12.117], [4.302, 2.725, 11.028], [8.358, 9.813, 6.153], [4.127, 9.036, 6.028], [3.829, 6.07, 5.947], [2.122, 2.226, 5.646], [4.664, 6.675, 11.541], [5.191, 1.536, 10.458], [5.762, 9.239, 5.856], [9.664, 8.794, 9.362], [10.463, 7.814, 15.599], [7.504, 2.993, 14.254], [7.193, 7.493, 19.671], [3.744, 9.9, 21.963], [0.243, 6.019, 23.443], [1.992, 2.063, 23.067], [3.763, 8.855, 18.098], [7.24, 4.656, 21.973], [5.469, 6.289, 19.428], [1.993, 7.316, 23.071], [8.983, 6.066, 21.492], [7.245, 8.464, 23.498], [8.98, 0.815, 21.48], [0.242, 8.461, 23.494], [3.654, 10.006, 19.777], [0.242, 4.653, 21.969], [5.554, 7.647, 17.66], [2.577, 7.764, 14.371], [7.455, 10.181, 19.834], [5.495, 8.785, 21.682], [5.604, 5.115, 17.745], [1.991, 6.065, 21.488], [2.365, 7.295, 17.303], [0.055, 8.875, 17.288], [7.24, 3.211, 23.496], [7.242, 9.902, 21.964], [8.989, 3.539, 21.68], [8.99, 6.457, 19.418], [8.991, 8.786, 21.679], [0.241, 9.901, 21.965], [7.237, 0.769, 23.438], [0.209, 10.131, 19.904], [7.203, 9.003, 18.261], [1.826, 9.668, 18.014], [8.988, 2.065, 23.066], [5.49, 3.539, 21.682], [2.002, 0.62, 19.361], [5.494, 6.068, 21.49], [4.495, 1.148, 14.507], [8.938, 10.087, 17.802], [0.009, 3.676, 18.168], [8.573, 2.539, 18.516], [3.744, 0.766, 23.436], [1.994, 3.536, 21.677], [0.242, 3.209, 23.489], [9.135, 0.805, 19.403], [5.489, 0.816, 21.478], [3.743, 8.46, 23.494], [3.259, 1.741, 18.07], [1.992, 8.786, 21.679], [7.155, 4.851, 19.749], [5.494, 7.315, 23.076], [0.505, 1.966, 18.993], [7.212, 3.824, 17.851], [5.49, 2.062, 23.066], [10.194, 9.893, 13.279], [5.79, 2.565, 17.075], [0.234, 0.768, 23.436], [4.535, 1.01, 16.728], [0.161, 4.941, 19.864], [1.961, 6.186, 19.323], [0.293, 10.446, 15.953], [3.881, 5.585, 15.755], [10.341, 3.768, 16.203], [7.239, 6.019, 23.454], [8.991, 7.316, 23.075], [3.739, 3.208, 23.496], [3.742, 4.652, 21.97], [1.989, 0.813, 21.484], [3.779, 4.851, 19.718], [3.742, 6.018, 23.445], [3.678, 7.354, 19.501], [7.528, 1.486, 12.889], [8.96, 5.08, 17.94], [9.522, 0.184, 14.827], [2.464, 6.593, 15.703], [1.144, 5.653, 15.041], [3.907, 9.496, 14.113], [7.497, 4.474, 15.852], [9.384, 5.928, 15.992], [3.638, 9.756, 16.174], [8.983, 1.839, 14.962], [3.747, 3.912, 17.608], [1.773, 4.718, 17.911], [0.584, 7.3, 13.472], [7.783, 7.058, 14.889], [1.023, 3.433, 14.447], [8.013, 9.765, 15.15], [8.679, 7.579, 17.582], [5.69, 8.419, 14.737], [5.57, 10.193, 17.771], [0.293, 7.382, 19.021], [5.886, 6.29, 15.883]]}, "notes_on_the_results": {"known_limit": "Where our DFT code holds a lanthanide's 4f shell in the core, it uses pslibrary's PAW files with an added f projector. That projector was set by agreement with VASP, so a repeat in VASP isn't wholly independent. "}, "run_times": ["melt and quench of 2 cells with the learned potential PET-MAD, 64 runs (165 atoms): 2,125 to 6,753 s each on 4 vCPUs (AMD EPYC, Intel Xeon).", "r²SCAN relaxation in our DFT code, 128 runs (165 atoms): 125 to 867 s each on 16 vCPUs (AMD EPYC, Intel Xeon).", "HSE06 single point in our DFT code, 4 runs (165 atoms): 452 to 1,089 s each on 16 vCPUs (AMD EPYC, Intel Xeon)."]}